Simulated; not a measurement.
{"formula": "PtN2S2", "space_group": "C2/m", "property": "electronic permittivity and Born charges", "method": {"name": "HSE06 perturbation theory, with the ions held, on the structure from r²SCAN+rVV10", "program": "dft", "known_error": "In our tests of HSE06 on 19 crystals without moments, the electronic permittivity was typically 2% from the measured one, and at worst 35% too low."}, "notes": ["The indices and the reflectance, at normal incidence, hold well below the gap and above the vibrations, and the polarisability is by Clausius and Mossotti's relation. A single permittivity is a mean over directions, and the single index and the reflectance follow from the mean electronic permittivity. The principal indices are listed lowest first, and the birefringence is their spread.", "Tensors have x along a and y in the plane of a and b, and a Born tensor is that of the atom at its site's listed position, with a row for each direction of the field.", "The structure's stability wasn't tested in HSE06.", "The values leave out spin–orbit coupling.", "The remaining notes are on the crystal's structure and ground state.", "The gap in r²SCAN+rVV10 is typically 20 to 30% too narrow, by our tests."], "values": {"electronic_permittivity": 6.33, "refractive_index": 2.52, "principal_refractive_indices": [1.671, 2.837, 2.856], "birefringence": 1.185, "reflectance_below_the_gap": 0.186, "electronic_polarisability_Å3_per_formula_unit": 15.2, "electronic_permittivity_tensor": [[8.16, 0, -0.07], [0, 8.05, 0], [-0.07, 0, 2.79]], "born_charges_e": [{"site": "Pt", "mean": 1.94, "tensor": [[2.93, 0, 0], [0, 2.88, 0], [-0.01, 0, 0.02]]}, {"site": "N", "mean": -0.01, "tensor": [[0, 0, 0], [0, -0.03, 0], [0.01, 0, -0.02]]}, {"site": "S", "mean": -0.96, "tensor": [[-1.47, 0, 0], [0, -1.41, 0], [-0.01, 0, 0.01]]}]}, "structure": {"cell": {"a": 6.117, "b": 3.528, "c": 9.237, "beta": 95.18}, "sites": [["Pt", "2a", 0, 0, 0], ["N", "4i", 0.0416, 0, 0.45], ["S", "4i", 0.3149, 0, 0.8651]], "relaxed_in": "r²SCAN+rVV10", "starting_structure": "a calculated one from the Alexandria database"}, "ground_state": {"method": "r²SCAN+rVV10", "program": "dft", "energy_above_hull_meV_per_atom": 20, "magnetic_order": "none"}, "notes_on_the_results": {"notes": ["Light that passes straight through the layers has indices of 2.837 and 2.856, which differ by 0.019."]}, "run_times": {"this_property": ["HSE06 single point (5 atoms, 50 k-points): 8 s on 16 vCPUs (AMD EPYC).", "HSE06 DFPT permittivity and Born charges with their ground state (5 atoms, 50 k-points, 72-point k-mesh for the field's response in a reduced basis, 576-point k-mesh for the sum of the electric susceptibility, 32-point k-mesh for the exact exchange in that response): 9.1 min on 16 vCPUs (AMD EPYC).", "Together these used 2.5 vCPU-hours."]}}